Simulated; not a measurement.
{"formula": "MgMnSnS4", "space_group": "Imma", "property": "relaxed structure and formation energy", "method": {"name": "r²SCAN", "program": "dft", "known_error": "On magnetic metals in our tests, it missed measured formation enthalpies by 0.08 eV per atom and volumes by 2% on average. Its competing phases and elements may have used one too. Put on one zero, their energies agreed within 0.13 meV per atom in nine of ten, but about one magnetic run in fifty ended in another state."}, "notes": ["A learned potential took the relaxation's first steps, and DFT finished it. No distortion of lower symmetry was looked for, except any that an order of spins or orbitals brings, so the crystal may be unstable against one.", "The values with spin–orbit coupling rest on a further run, with no atom moved and the spins started along c. All the others leave it out.", "The hull is built from a list of measured and predicted phases of these elements, in the same method. Most of those were relaxed by a learned potential and then loosely by DFT, which in a few left the potential's cell as it was.", "In our tests the cohesive energies of 22 transition metals missed by 0.4 eV per atom on average, and a compound carries its elements' errors in proportion.", "A label such as S1 counts that element's sites, in the structure's order.", "Our list of phases has no other structure of this formula, so none was compared.", "r²SCAN can give a metal moments that are too large, or that the real one lacks, and can choose the wrong order."], "caution": "Some of these results are doubtful; see the notes after them.", "values": {"formation_energy_eV_per_atom": -0.973, "energy_above_hull_meV_per_atom": 37, "cohesive_energy_eV_per_atom": 3.83, "band_gap_eV": 0.0, "states_at_fermi_level_per_eV_per_atom": 0.1, "unenhanced_sommerfeld_coefficient_mJ_per_K2_per_mol_of_atoms": 0.24, "density_g_per_cm3": 3.6, "volume_Å3_per_atom": 21.52, "magnetic_order": "antiferromagnetic", "kind_of_order_is_decided_in_this_method": true, "net_moment_μB_per_formula_unit": 0.0, "formation_energy_with_spin_orbit_eV_per_atom": -0.971, "band_gap_with_spin_orbit_eV": 0.0, "states_at_fermi_level_with_spin_orbit_per_eV_per_atom": 0.1, "dimensions_of_bonding": 3, "is_polar": false, "nearest_neighbours_Å": {"Mg–S": 2.42, "Sn–S": 2.52, "Mn–S": 2.56}, "neighbours": {"Mg": "4 S (2 at 2.42 and 2 at 2.50 Å) [MgS₄ tetrahedron, angles 103 to 117°]", "Mn": "6 S (4 at 2.56 and 2 at 2.60 Å) [MnS₆ octahedron, angles 86 to 94°]", "Sn": "6 S (2 at 2.52 and 4 at 2.61 Å) [SnS₆ octahedron, angles 86 to 94°]", "S1": "1 Mg at 2.42 Å, 1 Sn at 2.52 Å and 2 Mn at 2.56 Å", "S2": "1 Mg at 2.50 Å, 1 Mn at 2.60 Å and 2 Sn at 2.61 Å"}, "shortest_distances_of_other_pairs_Å": {"Mn–Mn": 3.74, "Mn–Sn": 3.76, "Sn–Sn": 3.81}, "lowest_mixture_of_other_formulas": [{"formula": "SnS2", "space_group": "P-3m1", "share_of_atoms": 0.429, "formation_energy_eV_per_atom": -0.492, "structure_is_from": "the Materials Project"}, {"formula": "MgS", "space_group": "Fm-3m", "share_of_atoms": 0.286, "formation_energy_eV_per_atom": -1.677, "structure_is_from": "the Materials Project"}, {"formula": "MnS", "space_group": "F-43m", "share_of_atoms": 0.286, "formation_energy_eV_per_atom": -1.12, "structure_is_from": "the Materials Project"}], "energy_above_that_mixture_meV_per_atom": 37}, "structure": {"cell": {"a": 7.475, "b": 7.615, "c": 10.586}, "sites": [["Mg", "4e", 0, 0.25, 0.6424], ["Mn", "4c", 0.25, 0.25, 0.25], ["Sn", "4a", 0, 0, 0], ["S", "8h", 0, 0.0211, 0.2375], ["S", "8i", 0.2387, 0.25, 0.0049]], "relaxed_in": "r²SCAN", "before_relaxation": {"source": "a calculated one from the Alexandria database", "space_group": "Imma", "cell": {"a": 7.428, "b": 7.604, "c": 10.751}, "sites": [["Mg", "4e", 0, 0.25, 0.641], ["Mn", "4c", 0.25, 0.25, 0.25], ["Sn", "4a", 0, 0, 0], ["S", "8h", 0, 0.0253, 0.2398], ["S", "8i", 0.2437, 0.25, 0.0091]]}}, "notes_on_the_results": {"notes": ["The states at the Fermi level are averaged over about 0.1 eV. Its bands overlap so little that this average may be what gives it most of them, so they and the Sommerfeld coefficient are only rough.", "Through its 4 S, Mg shares corners with 6 Mn and 6 Sn. Through its 6 S, Mn shares edges with 2 Mn and 4 Sn, and corners with 6 Mg. Through its 6 S, Sn shares edges with 4 Mn and 2 Sn, and corners with 6 Mg.", "The formation energy is relative to hcp Mg, antiferromagnetic δ-Mn (lower in r²SCAN than its usual form), grey Sn and orthorhombic S₈.", "The MnS in the mixture lies 45 meV per atom below its usual form, which is in space group Fm-3m (COD 9008675).", "It has no gap, as the valence and conduction bands overlap, by at least 0.10 eV.", "With spin–orbit coupling it has no gap, as the valence and conduction bands overlap by at least 0.09 eV. Without it there is none, as they overlap by at least 0.10 eV. The two overlaps come from different k-points, so a change in them needn't all be the coupling's.", "Its bands, in r²SCAN, touch or overlap only slightly, and that functional can close a real gap."]}, "run_times": {"relaxation_and_ground_state": ["The learned potential PET-OMat, first guess at the structure, which DFT may not use (14 atoms): 11 s on 4 vCPUs (AMD EPYC).", "r²SCAN single point (14 atoms, 3×3×3 k-mesh, spin-polarised): 10 s on 4 vCPUs (AMD EPYC).", "r²SCAN single point, 11 runs (spin-polarised): from 6 s (14 atoms, 128 k-points, light settings) to 27 s (28 atoms, 150 k-points) on 16 vCPUs (AMD EPYC), summing to 2.9 min.", "r²SCAN relaxation, 3 runs (spin-polarised): from 21 s (14 atoms, 5×5×5 k-mesh, 7 steps) to 33 s (28 atoms, 72 k-points, 6 steps) on 16 vCPUs (AMD EPYC), summing to 86 s.", "r²SCAN single point with band energies, 2 runs (28 atoms, 150 k-points, spin-polarised): 38 s (bands at 25 k-points) and 58 s (bands at 102 k-points) on 16 vCPUs (AMD EPYC).", "r²SCAN single point with density of states (28 atoms, 32 k-points, 256-point k-mesh for the density of states, spin-polarised): 30 s on 16 vCPUs (AMD EPYC).", "r²SCAN+SOC single point with density of states (28 atoms, 32 k-points, 256-point k-mesh for the density of states): 13 min on 16 vCPUs (AMD EPYC).", "r²SCAN+SOC single point with band energies (28 atoms, 32 k-points, bands at 14 k-points): 7.2 min on 16 vCPUs (AMD EPYC).", "Together these used 7.2 vCPU-hours."]}}